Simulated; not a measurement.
{"formula": "Mg2PdIn2", "space_group": "I4_1/amd", "property": "electric field gradients and quadrupole couplings", "method": {"name": "r²SCAN", "program": "our DFT code", "known_error": "In our tests on 74 crystals, 83 quadrupole couplings of various elements lay typically 10% from the measured ones, and within 25% four times in five, though small ones can be far off."}, "notes": ["The gradients are for atoms at rest. Vzz is the tensor's principal value of largest size. A coupling is the size of eQVzz/h, for the isotope's tabulated quadrupole moment Q (Stone, IAEA, INDC(NDS)-0833, 2021).", "Spin–orbit coupling is left out, which can move the gradients at and beside In. In our tests it moved some heavy elements' by next to nothing, and Bi's in Bi₂Se₃ by over half.", "The gradient at Pd is what is left of large parts that cancel. In our repeats of gradients over 0.3 × 10²¹ V/m² that passed our other checks, our DFT code's and VASP's sizes differed by over a quarter at 3 of 36 sites of Pd and 12 of 55 of Pt."], "caution": "Some of these results are doubtful; see the notes after them.", "structure": {"origin_choice": 2, "cell": {"a": 4.486, "c": 21.594}, "sites": [["Mg", "8e", 0, 0.25, 0.1956], ["Pd", "4a", 0, 0.75, 0.125], ["In", "8e", 0, 0.25, 0.0517]], "relaxed_in": "r²SCAN", "starting_structure": "a calculated one from the Alexandria database"}, "values": {"sites": {"Mg": {"Vzz_1e21_V_per_m2": 1.19, "asymmetry": 0.74, "isotope": "25Mg", "quadrupole_coupling_size_MHz": 5.71, "highest_NQR_line_MHz": 1.58}, "Pd": {"Vzz_1e21_V_per_m2": 2.05, "asymmetry": 0.0, "isotope": "105Pd", "quadrupole_coupling_size_MHz": 32.7, "highest_NQR_line_MHz": 9.81}, "In": {"Vzz_1e21_V_per_m2": -8.45, "asymmetry": 0.02, "Vzz_axis": "at right angles to c", "isotope": "115In", "quadrupole_coupling_size_MHz": 158, "highest_NQR_line_MHz": 26.3}}}, "ground_state": {"method": "r²SCAN", "program": "our DFT code", "energy_above_hull_meV_per_atom": 59, "magnetic_order": "none"}, "notes_on_the_results": {"notes": ["Among the atoms of In, Vzz lies along 2 different directions.", "By Löwdin's projections, In's p orbital along the axis of Vzz holds 0.88 electrons, and the two across it 0.88 each on average. These counts move charge from anions to cations, so they compare only between sites with like neighbours, and to about 0.03 electron. In our tests an imbalance of under 0.2 electron followed the gradient poorly.", "At Mg and Pd, a coarser mesh of k-points may change the gradient by up to a quarter, or by 0.04 × 10²¹ V/m² where it is small."]}, "run_times": {"this_property": ["Our DFT code, r²SCAN single point with electric field gradients (10 atoms, 1,944 k-points): 17 s on 16 vCPUs (Intel Xeon).", "Our DFT code, r²SCAN single point with electric field gradients (10 atoms, 800 k-points): 21 s on 4 vCPUs (Intel Xeon).", "Our DFT code, r²SCAN single point (10 atoms, 512 k-points): 32 s on 4 vCPUs (Intel Xeon).", "Together these used 8.1 vCPU-minutes."]}}